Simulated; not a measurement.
{"formula": "Mn3FeCo4", "space_group": "P4/mmm", "property": "surface energy and work function", "of": {"face": "(1 0 0)", "terminations": ["4 Co, with Mn3Fe at 1.42 Å beneath it as cut", "Mn3Fe, with 4 Co at 1.42 Å beneath it as cut"]}, "method": {"name": "r²SCAN on a slab", "program": "dft", "known_error": "In our r²SCAN tests on four faces of Fe and Ni, work functions were 0.25 to 1.0 eV too low, and Fe's mean surface energy matched measurement; other magnets' are untested."}, "notes": ["The slab was started in the crystal's magnetic order, and no other was tried at the face.", "The surface stress is rough: in our test on one face of a metal, it went from 0.8 to 1.9 N/m with the mesh and the thickness.", "The moments are sizes, for each element's outermost atoms, however deep those lie. Each is within a sphere whose radius is about 0.4 of its atom's shortest bond, so a change in that bond at the face changes the value by that alone.", "The slab's two sides differ, so its energy and stress are their means, and any pair of numbers is in the order of the terminations.", "The slab is bare and stoichiometric. A learned potential (PET-OMat) chose its cut and starting positions, from which r²SCAN relaxed it, with its middle held. A reconstruction may have been missed, and no other thickness was tried.", "The remaining notes are on the crystal's structure and ground state.", "r²SCAN puts the magnetic metals Cr, Fe and Co too low in energy beside many of their compounds, so one that has been made can seem unstable, most of all where that element is among its competing phases.", "r²SCAN can give a metal moments that are too large, or that the real one lacks, and can choose the wrong order.", "r²SCAN's large moments on Mn made several metals' volumes over 5% too large in our tests."], "structure": {"cell": {"a": 2.84, "c": 11.39}, "sites": [["Mn", "1a", 0, 0, 0], ["Mn", "2g", 0, 0, 0.2495], ["Fe", "1b", 0, 0, 0.5], ["Co", "2h", 0.5, 0.5, 0.1241], ["Co", "2h", 0.5, 0.5, 0.3789]], "relaxed_in": "r²SCAN", "starting_structure": "a calculated one from the Alexandria database", "slab": {"atoms": 32, "thickness_A": 11.4, "surface_cell": {"a": 2.84, "b": 11.39, "gamma": 90.0}}}, "values": {"mean_surface_energy_J_per_m2": 2.41, "work_function_eV": [3.96, 3.85], "mean_tensile_surface_stress_averaged_over_directions_N_per_m": 1.3, "outer_atoms_move_out_from_slab_middle_A": [{"Co": 0.06}, {"Mn": 0.05, "Fe": -0.07}], "moment_within_spheres_of_topmost_atoms_μB": [{"Co": 2.08, "Mn": {"least": 3.04, "greatest": 3.45}, "Fe": 2.92}, {"Co": {"least": 1.4, "greatest": 1.79}, "Mn": 3.78, "Fe": 3.21}], "their_moment_within_spheres_in_the_crystal_μB": [{"Co": {"least": 1.13, "greatest": 1.68}, "Mn": 3.08, "Fe": 2.96}, {"Co": {"least": 1.13, "greatest": 1.68}, "Mn": 3.08, "Fe": 2.96}]}, "ground_state": {"method": "r²SCAN", "program": "dft", "energy_above_hull_meV_per_atom": 48, "magnetic_order": "ferromagnetic"}, "notes_on_the_results": {"notes": ["The cut breaks 37.1 Mn–Co (2.46 to 2.49 Å), 12.4 Co–Co (2.84 Å), 12.4 Fe–Co (2.44 Å), 9.3 Mn–Mn (2.84 Å) and 3.1 Fe–Fe (2.84 Å) bonds per nm², for the two new faces together."]}, "run_times": {"this_property": ["The learned potential PET-OMat, first guess at the structure, which DFT may not use (8 atoms): 9 s on 4 vCPUs (AMD EPYC).", "The learned potential PET-OMat, screening and relaxations of candidate slabs, 3 runs (at most 96 atoms): from 25 s (1 face) to 2.4 min (15 faces) on 16 vCPUs, summing to 3.7 min.", "r²SCAN relaxation in a fixed cell (8 atoms, 169 k-points, spin-polarised, cell with vacuum, 5 steps): 46 s on 4 vCPUs (Intel Xeon 6975P-C).", "r²SCAN relaxation in a fixed cell (32 atoms, 52 k-points, spin-polarised, cell with vacuum, 6 steps): 10 s on one H100 GPU.", "r²SCAN relaxation in a fixed cell, 3 runs (spin-polarised, cell with vacuum): from 4.4 min (32 atoms, 52 k-points, 7 steps) to 8.4 min (64 atoms, 26 k-points, 9 steps) on 16 vCPUs (AMD EPYC), summing to 18 min.", "r²SCAN single point, 3 runs (spin-polarised): from 46 s (8 atoms, 2,300 k-points) to 7.2 min (32 atoms, 100 k-points, cell with vacuum) on 4 vCPUs, summing to 9.6 min.", "r²SCAN single point, 5 runs (spin-polarised): from 48 s (8 atoms, 2,400 k-points) to 6.8 min (64 atoms, 60 k-points, cell with vacuum) on 16 vCPUs (AMD EPYC), summing to 15 min.", "r²SCAN single point (8 atoms, 2,400 k-points, spin-polarised): 14 s on 16 vCPUs (AMD EPYC).", "Together these used 11 vCPU-hours and 10 s of an H100.", "These runs were for 5 cuts of its faces together."]}}